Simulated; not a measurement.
{"formula": "Rb5NbS4F2", "space_group": "Amm2", "property": "electric field gradients and quadrupole couplings", "method": {"name": "r²SCAN+rVV10", "program": "dft", "known_error": "In our tests on 74 crystals, 83 quadrupole couplings of various elements lay typically 10% from the measured ones, and within 25% four times in five, though small ones can be far off."}, "notes": ["The gradients are for atoms at rest. Vzz is the tensor's principal value of largest size. A coupling is the size of eQVzz/h, for the isotope's tabulated quadrupole moment Q (Stone, IAEA, INDC(NDS)-0833, 2021). A site's number counts its element's sites in the structure's order.", "The remaining notes are on the crystal's structure and ground state.", "The gap in r²SCAN+rVV10 is typically 20 to 30% too narrow, by our tests."], "structure": {"cell": {"a": 8.477, "b": 12.15, "c": 7.317}, "sites": [["Rb", "2a", 0, 0, 0], ["Rb", "8f", 0.225, 0.2041, 0.393], ["Nb", "2b", 0.5, 0, 0.883], ["S", "4c", 0.2788, 0, 0.7035], ["S", "4e", 0.5, 0.1482, 0.0732], ["F", "4d", 0, 0.2053, 0.1265]], "relaxed_in": "r²SCAN+rVV10", "starting_structure": "a calculated one from the Alexandria database"}, "values": {"sites": {"Rb1": {"Vzz_1e21_V_per_m2": -7.04, "asymmetry": 0.21, "isotope": "87Rb", "quadrupole_coupling_size_MHz": 22.7, "highest_NQR_line_MHz": 11.4}, "Rb2": {"Vzz_1e21_V_per_m2": 4.57, "asymmetry": 0.61, "isotope": "87Rb", "quadrupole_coupling_size_MHz": 14.7, "highest_NQR_line_MHz": 7.81}, "Nb": {"Vzz_1e21_V_per_m2": 1.97, "asymmetry": 0.78, "Vzz_axis": "along b", "isotope": "93Nb", "quadrupole_coupling_size_MHz": 15.3, "highest_NQR_line_MHz": 2.42}, "S1": {"Vzz_1e21_V_per_m2": -1.17, "asymmetry": 0.16, "isotope": "33S", "quadrupole_coupling_size_MHz": 1.96, "highest_NQR_line_MHz": 0.987}, "S2": {"Vzz_1e21_V_per_m2": -1.1, "asymmetry": 0.26, "isotope": "33S", "quadrupole_coupling_size_MHz": 1.85, "highest_NQR_line_MHz": 0.936}, "F": {"Vzz_1e21_V_per_m2": -0.38, "asymmetry": 0.8}}}, "ground_state": {"method": "r²SCAN+rVV10", "program": "dft", "energy_above_hull_meV_per_atom": 67, "magnetic_order": "none"}, "notes_on_the_results": {"notes": ["By Löwdin's projections, Nb's d orbitals hold 3.83 electrons, and dxy + dx²−y² − (dxz + dyz)/2 − dz² is +0.01, with z along the axis of Vzz. These counts move charge from anions to cations, so they compare only between sites with like neighbours, and to about 0.03 electron. A positive imbalance makes Vzz more positive, but uneven p orbitals, which aren't counted, often outweigh it."]}, "run_times": {"this_property": ["r²SCAN+rVV10 single point with electric field gradients (12 atoms, 90 k-points): 46 s on 4 vCPUs (Intel Xeon).", "r²SCAN+rVV10 single point (12 atoms, 90 k-points): 92 s on 4 vCPUs (Intel Xeon).", "Together these used 9.2 vCPU-minutes."]}}